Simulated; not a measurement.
{"formula": "TiCoPt6", "space_group": "P4/mmm", "property": "plasma frequency and Fermi velocity", "method": {"name": "r²SCAN", "program": "The DFT code and BoltzTraP2 26.3.1", "known_error": "In our tests on 28 metals, its plasma frequencies missed the measured ones by 13% in the median and were mostly too high, most of all in the magnets Fe and FeSn, at 1.7 and 2.6 times the measured."}, "notes": ["BoltzTraP2 interpolated the bands from 420 irreducible k-points. The sums over the Fermi surface are at 300 K, without spin–orbit coupling. The plasma frequency is Drude's, unscreened. All electrons are taken to have one mean free path λ, which isn't calculated. Correlations that make electrons heavier are left out.", "These are the figures of the magnetic order that is given, and can change much with that order.", "The remaining notes are on the crystal's structure and ground state.", "r²SCAN can give a metal moments that are too large, or that the real one lacks, and can choose the wrong order."], "values": {"plasma_frequency_eV": 4.56, "rms_fermi_velocity_1e5_m_per_s": 4.1, "resistivity_times_mean_free_path_1e-16_ohm_m2": 10.5, "lowest_plasma_frequency_eV": 4.5, "highest_plasma_frequency_eV": 4.6, "resistivity_times_mean_free_path_along_best_axis_1e-16_ohm_m2": 10.5, "resistivity_times_mean_free_path_along_worst_axis_1e-16_ohm_m2": 10.5, "spin_polarisation_of_current_percent": -8}, "structure": {"cell": {"a": 5.519, "c": 3.883}, "sites": [["Ti", "1a", 0, 0, 0], ["Co", "1c", 0.5, 0.5, 0], ["Pt", "2f", 0, 0.5, 0], ["Pt", "4k", 0.2488, 0.2488, 0.5]], "relaxed_in": "r²SCAN", "starting_structure": "a calculated one from the Alexandria database"}, "ground_state": {"method": "r²SCAN", "program": "dft", "energy_above_hull_meV_per_atom": 0, "magnetic_order": "ferromagnetic"}, "notes_on_the_results": {"notes": ["The plasma frequency is 4.60 eV in the ab plane and 4.50 along c, with a root mean square of 4.56.", "The mean plasma frequency is 3.09 eV for the majority spin and 3.36 eV for the minority spin, which add in squares. In these sums the two spins have 0.32 and 0.38 states per eV and atom, with root-mean-square velocities of 4.10 and 4.09 × 10⁵ m/s. With one relaxation time, the current's spin polarisation is 8%, in favour of the minority spin."]}, "run_times": {"this_property": ["r²SCAN single point with band energies, 5 runs (8 atoms, 896 k-points, spin-polarised): from 15 s (bands at 70 k-points) to 31 s (bands at 320 k-points) on 16 vCPUs (AMD EPYC), summing to 2.0 min.", "BoltzTraP2, band interpolation and Boltzmann transport, 3 runs (8 atoms): from 11 s (18 bands, 70 irreducible k-points) to 15 s (18 bands, 420 irreducible k-points) on 4 vCPUs (AMD EPYC), summing to 41 s.", "Together these used 34 vCPU-minutes."]}}